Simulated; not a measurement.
{"material": "amorphous Sb₄₃Ge₂₅Te₃₂", "family": "infrared chalcogenide glasses", "design": {"base": "Sb", "second": "Ge", "second_percent": 25, "third": "Te", "third_percent": 32, "fourth": null, "fourth_percent": 0}, "nominal_atomic_percent": {"Ge": 25.0, "Sb": 43.0, "Te": 32.0}, "method": "One cell of this glass, which learned potentials quenched from the melt and DFT then relaxed. One cell's values scatter about the glass's. The melts were cooled under a load, which was chosen to bring six trial glasses near their measured densities. So fast a quench leaves more disorder than a real glass has, and the composition may really crystallise or unmix. VASP then calculated the cells in r²SCAN+rVV10 at one k-point, without spin. A cell counts as relaxed if no force is over 0.15 eV/Å. A learned potential proposes how the ions follow a strain or a field, and directions in which it slides are pinned. That can leave one cell's modulus a fifth too high. The moduli are Voigt's averages, an upper bound. Neighbours are counted within 0.4 Å of the sum of their covalent radii but not across four-membered rings, and their means are over the atoms. The mean bond length averages each kind of bond's median. The formation energy is from the elements' crystals and molecules, whose runs had their own cutoff and k-meshes, with no correction. The electrons' responses are plain r²SCAN's. The spectrum is of independent electrons on a finer mesh, with the empty bands raised by HSE06's shift. Tauc's line is fitted where α is 100,000 to 400,000 per cm. The index is at 1550 nm, from that spectrum alone. The index leaves out the defects' absorption, below the Tauc gap or under 0.25 eV in r²SCAN. A nearly gapless cell's index can be a fifth from the others'.", "check_against_measurements": {"summary": "Against measurements on chalcogenide films and glasses, this method's mean error, and its root-mean-square error in a change, were: density 3% low and 4% (32 cases, and 1 with no value); Young's modulus 14% low and 20% (32 cases); index 7% high and 11% (18 cases); dielectric constant κ 4% high and 24% (8 cases, and 2 with no value); Tauc gap 22% low and 29% (27 cases). Over amorphous materials of all sorts, they were 1% high and 2% for 50 bond lengths, and 1% high and 13% for 53 coordination numbers. Between like materials the Tauc gap did no better than predicting no change. There were too few cases to judge dielectric constant κ. No formation energy or thermal conductivity was compared.", "properties": {"density": {"bar": "met", "least_change_taken_as_resolved": "10%"}, "Young's modulus": {"bar": "missed, with an error in a change of 20%, against a bar of 13% and 44% for predicting no change", "least_change_taken_as_resolved": "22%"}, "refractive index": {"bar": "missed, with an error in a change of 11%, against a bar of 3.5% and 22% for predicting no change", "least_change_taken_as_resolved": "13%"}, "mean bond length": {"bar": "missed, with an error in a change of 2.7% among films, against a bar of 2% and 22% for predicting no change", "least_change_taken_as_resolved": "4%"}, "mean coordination number": {"bar": "missed, with an error in a change of 13% (15% among films), against a bar of 10% and 69% for predicting no change", "least_change_taken_as_resolved": "17%"}}, "failed": {"Tauc gap, between like materials": "an error in a change of 29%, against a bar of 9% and 24% for predicting no change"}}, "atoms_in_the_cell": {"Ge": 24, "Sb": 42, "Te": 31}, "density_g_per_cm3": 5.953, "youngs_modulus_gpa": 35.145, "mean_coordination": 3.216, "mean_bond_length_angstrom": 2.793, "formation_energy_ev_per_atom": 0.085, "refractive_index": 6.045, "bulk_modulus_gpa": 25.643, "shear_modulus_gpa": 13.82, "hse06_gap_between_levels_at_gamma_ev": 0.32, "failures": ["It gave no response to a field. Its gap in r²SCAN is under 0.25 eV, which is too narrow for a finite field."], "structure_from_the_learned_potential": {"cubic_cell_side_angstrom": 14.419, "positions_angstrom": {"Ge": [[1.468, 5.826, 5.962], [8.663, 5.408, 12.423], [7.379, 12.392, 3.833], [6.705, 4.232, 11.417], [1.262, 0.143, 12.609], [12.625, 8.337, 1.794], [11.419, 7.927, 7.101], [10.396, 3.52, 12.298], [2.052, 12.308, 12.192], [7.819, 4.041, 9.229], [2.762, 9.589, 5.475], [11.153, 12.458, 8.402], [5.39, 9.294, 8.343], [2.174, 0.942, 0.336], [12.643, 11.395, 6.671], [13.473, 2.988, 7.144], [6.245, 7.426, 9.618], [4.862, 8.895, 4.306], [1.343, 0.646, 8.695], [11.228, 6.691, 3.022], [10.862, 8.827, 0.173], [13.334, 12.447, 9.951], [2.071, 1.682, 10.841], [0.105, 1.889, 5.119]], "Sb": [[11.026, 4.172, 7.162], [7.952, 0.422, 8.752], [7.767, 14.375, 12.913], [5.642, 2.206, 12.804], [4.568, 6.403, 3.214], [14.184, 6.727, 0.211], [2.93, 8.484, 7.903], [9.689, 7.22, 10.583], [4.615, 5.521, 10.439], [4.285, 9.1, 13.995], [9.586, 12.89, 2.421], [0.502, 10.26, 13.225], [1.095, 4.16, 3.876], [10.664, 4.522, 1.521], [4.145, 3.451, 8.27], [10.886, 11.11, 13.267], [9.659, 10.156, 8.59], [13.584, 10.523, 2.928], [8.077, 5.605, 0.675], [9.013, 7.942, 3.797], [2.28, 3.564, 0.541], [12.753, 0.674, 1.259], [9.63, 3.105, 3.821], [1.753, 7.024, 2.522], [4.578, 14.28, 0.793], [8.072, 1.172, 2.227], [0.654, 6.206, 11.757], [1.97, 9.804, 1.323], [0.579, 8.212, 4.895], [13.756, 9.225, 7.731], [8.375, 11.768, 0.131], [2.786, 12.243, 5.536], [13.782, 3.793, 0.781], [8.268, 6.449, 8.201], [5.555, 11.459, 9.839], [13.042, 12.126, 0.489], [2.561, 4.039, 12.153], [3.092, 12.308, 2.55], [8.22, 10.911, 10.991], [6.81, 8.832, 6.148], [8.139, 11.366, 6.229], [8.372, 8.594, 1.045]], "Te": [[1.735, 12.403, 9.524], [13.122, 3.529, 12.392], [4.565, 1.137, 10.089], [9.893, 1.503, 14.019], [2.591, 8.432, 11.739], [6.174, 0.246, 4.239], [6.742, 2.866, 7.122], [11.99, 6.099, 9.109], [13.195, 1.167, 8.97], [12.95, 9.827, 10.488], [11.635, 6.823, 13.144], [3.61, 2.943, 3.917], [11.864, 1.153, 3.911], [2.653, 1.44, 6.329], [7.498, 5.564, 3.991], [0.047, 13.067, 5.776], [0.908, 0.1, 2.431], [6.014, 12.967, 7.482], [0.81, 4.709, 8.273], [4.777, 6.421, 0.31], [9.618, 13.535, 10.796], [10.045, 2.644, 9.727], [4.062, 6.2, 6.49], [6.973, 8.288, 11.971], [4.593, 12.484, 12.972], [12.449, 5.946, 5.23], [13.146, 14.026, 12.215], [5.612, 10.745, 2.508], [6.263, 3.248, 1.056], [9.9, 14.277, 6.805], [11.124, 10.652, 4.649]]}}, "structure_relaxed_by_dft": {"cubic_cell_side_angstrom": 14.448, "positions_angstrom": {"Ge": [[1.387, 5.971, 6.062], [8.73, 5.4, 12.463], [7.217, 12.523, 3.848], [6.744, 4.247, 11.441], [1.374, 0.036, 12.7], [12.628, 8.323, 1.759], [11.492, 8.017, 7.098], [10.506, 3.569, 12.306], [2.14, 12.205, 12.262], [7.853, 4.123, 9.249], [2.742, 9.64, 5.454], [11.088, 12.46, 8.385], [5.393, 9.32, 8.257], [2.258, 0.915, 0.416], [12.696, 11.374, 6.742], [13.568, 2.977, 7.276], [6.296, 7.437, 9.513], [4.813, 8.962, 4.228], [1.349, 0.503, 8.726], [11.245, 6.675, 3.027], [10.805, 8.839, 0.181], [13.388, 12.407, 9.964], [2.084, 1.604, 10.887], [0.057, 1.998, 5.131]], "Sb": [[11.129, 4.171, 7.221], [8.072, 0.415, 8.778], [7.984, 0.038, 12.893], [5.65, 2.131, 12.735], [4.534, 6.458, 3.211], [14.259, 6.878, 0.092], [2.961, 8.409, 7.83], [9.675, 7.24, 10.625], [4.668, 5.562, 10.385], [4.338, 9.319, 14.173], [9.478, 13.067, 2.454], [0.548, 10.038, 13.037], [0.993, 4.298, 3.94], [10.68, 4.546, 1.469], [4.12, 3.356, 8.378], [10.806, 11.159, 13.311], [9.66, 10.093, 8.573], [13.539, 10.508, 2.971], [8.044, 5.484, 0.671], [8.984, 7.853, 3.802], [2.347, 3.546, 0.623], [12.894, 0.587, 1.255], [9.678, 3.086, 3.751], [1.712, 7.257, 2.536], [4.676, 14.326, 0.987], [8.004, 1.239, 2.189], [0.841, 6.077, 11.616], [1.897, 9.924, 1.205], [0.446, 8.453, 4.884], [13.825, 9.241, 7.89], [8.338, 11.945, 0.138], [2.791, 12.273, 5.744], [13.873, 3.965, 0.698], [8.357, 6.489, 8.139], [5.584, 11.434, 9.847], [13.08, 12.161, 0.374], [2.746, 3.924, 12.242], [3.113, 12.32, 2.689], [8.259, 10.949, 10.983], [6.774, 8.888, 6.047], [8.147, 11.374, 6.157], [8.301, 8.391, 1.021]], "Te": [[1.763, 12.284, 9.599], [13.243, 3.547, 12.373], [4.549, 0.953, 10.065], [9.983, 1.621, 14.088], [2.59, 8.419, 11.733], [6.25, 0.509, 4.327], [6.747, 2.848, 7.209], [12.005, 6.156, 9.141], [13.221, 1.126, 9.112], [12.72, 9.832, 10.538], [11.673, 6.898, 13.117], [3.533, 3.123, 4.03], [11.89, 1.15, 3.855], [2.549, 1.446, 6.314], [7.442, 5.476, 4.081], [0.034, 13.059, 5.838], [0.952, 0.148, 2.555], [6.129, 12.936, 7.503], [0.853, 4.676, 8.387], [4.656, 6.55, 0.333], [9.883, 13.586, 10.809], [10.039, 2.675, 9.777], [4.065, 6.093, 6.468], [6.954, 8.422, 11.882], [4.642, 12.615, 13.038], [12.486, 5.972, 5.257], [13.25, 14.019, 12.277], [5.563, 10.717, 2.343], [5.773, 3.012, 1.018], [9.936, 14.33, 6.751], [11.22, 10.444, 4.68]]}}, "run_times": ["melt and quench on a learned NEP in LAMMPS, and an anneal on PET-MAD-S 1.6, 6 runs (97 to 101 atoms): 701 to 969 s each on 4 vCPUs (AMD EPYC, Intel Xeon).", "r²SCAN+rVV10 relaxation in VASP, 6 runs (97 to 101 atoms): 602 to 1,014 s each on 16 vCPUs (AMD EPYC, Intel Xeon).", "r²SCAN response to a field in VASP, with no result, 2 runs: 88 to 14,762 s each on 16 vCPUs (AMD EPYC).", "r²SCAN+rVV10 elastic constants in VASP, 6 runs (97 to 101 atoms): 715 to 2,051 s each on 16 vCPUs (AMD EPYC).", "HSE06 levels in VASP, 4 runs (97 to 101 atoms): 155 to 198 s each on 16 vCPUs (AMD EPYC, Intel Xeon).", "r²SCAN optical spectrum in VASP, 4 runs (97 to 101 atoms): 402 to 899 s each on 16 vCPUs (AMD EPYC, Intel Xeon).", "r²SCAN response to a field in VASP, 2 runs (99 atoms): 4,125 to 10,019 s each on 16 vCPUs (AMD EPYC).", "r²SCAN+rVV10 force constants in VASP, 2 runs (99 atoms): 663 to 665 s each on 16 vCPUs (AMD EPYC)."]}